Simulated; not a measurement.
{"formula": "K2SrZn2H8", "space_group": "R-3m", "property": "electric field gradients and quadrupole couplings", "method": {"name": "r²SCAN", "program": "dft", "known_error": "In our tests on 74 crystals, 83 quadrupole couplings of various elements lay typically 10% from the measured ones, and within 25% four times in five, though small ones can be far off."}, "notes": ["The gradients are for atoms at rest. Vzz is the tensor's principal value of largest size. A coupling is the size of eQVzz/h, for the isotope's tabulated quadrupole moment Q (Stone, IAEA, INDC(NDS)-0833, 2021). A site's number counts its element's sites in the structure's order.", "Our tests had no ²H.", "The remaining notes are on the crystal's structure and ground state.", "The gap in r²SCAN is typically 20 to 30% too narrow, by our tests."], "structure": {"cell": {"a": 5.408, "c": 21.438}, "sites": [["K", "6c", 0, 0, 0.2032], ["Sr", "3a", 0, 0, 0], ["Zn", "6c", 0, 0, 0.4019], ["H", "6c", 0, 0, 0.3258], ["H", "18h", 0.1654, 0.8346, 0.573]], "relaxed_in": "r²SCAN", "starting_structure": "a calculated one, made by putting other elements into a structure from the Materials Project or the Crystallography Open Database and relaxing it with the learned potential PET-OMat"}, "values": {"sites": {"K": {"Vzz_1e21_V_per_m2": -0.36, "asymmetry": 0.0, "isotope": "39K", "quadrupole_coupling_size_MHz": 0.521, "highest_NQR_line_MHz": 0.261}, "Sr": {"Vzz_1e21_V_per_m2": -5.1, "asymmetry": 0.0, "isotope": "87Sr", "quadrupole_coupling_size_MHz": 37.6, "highest_NQR_line_MHz": 6.27}, "Zn": {"Vzz_1e21_V_per_m2": -0.168, "asymmetry": 0.0, "Vzz_axis": "along c (towards a neighbouring H)", "isotope": "67Zn", "quadrupole_coupling_size_MHz": 0.495, "highest_NQR_line_MHz": 0.148}, "H1": {"Vzz_1e21_V_per_m2": 0.81, "asymmetry": 0.0, "isotope": "2H", "quadrupole_coupling_size_MHz": 0.056, "highest_NQR_line_MHz": 0.042}, "H2": {"Vzz_1e21_V_per_m2": 0.67, "asymmetry": 0.14, "isotope": "2H", "quadrupole_coupling_size_MHz": 0.046, "highest_NQR_line_MHz": 0.036}}}, "ground_state": {"method": "r²SCAN", "program": "dft", "energy_above_hull_meV_per_atom": 10, "magnetic_order": "none"}, "run_times": {"this_property": ["r²SCAN single point with electric field gradients (13 atoms, 245 k-points): 10 s on 4 vCPUs (Intel Xeon)."]}}